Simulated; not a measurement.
{"formula": "EuMn2O8", "space_group": "P-3m1", "property": "Bader charges", "method": {"name": "r²SCAN+rVV10, with Bader's analysis of the density", "program": "our DFT code", "known_error": "In our tests on over 100 crystals, our DFT code's and VASP's mean charges of an element differed by 0.01 e in the median, and by about 0.3 e at most, in perchlorates, where our DFT code's match a calculation with all the electrons."}, "notes": ["Sites are numbered by element in the order of the structure's list, and are given only where an element's atoms differ by 0.05 e or more.", "A Bader charge is not an oxidation state: in a salt it's usually smaller, and in an alloy it also counts how the atoms share the space.", "Our own script averages the atoms' charges, and gives any maximum of the density on a bond between two like atoms of a non-metal or metalloid to those atoms.", "Electrons between the atoms, as in an electride, count as an atom's unless the density has a maximum there.", "The remaining notes are on the crystal's structure and ground state.", "r²SCAN can make the volume of a compound of divalent Eu 5% too small. It also binds trivalent Eu too weakly, by about 0.6 eV for each Eu atom beyond its usual error, in our test against measurement."], "caution": "The crystal's structure or ground state is in some doubt; see the notes after the results.", "values": {"mean_charges_e": {"Eu": 2.09, "Mn": 2.09, "O": -0.78}, "charges_of_unlike_sites_e": {"O1": -0.63, "O2": -0.83}, "mean_basin_volumes_Å3": {"Eu": 16.6, "Mn": 6.9, "O": 15.5}}, "structure": {"cell": {"a": 6.033, "c": 4.902}, "sites": [["Eu", "1a", 0, 0, 0], ["Mn", "2d", "1/3", "2/3", 0.3671], ["O", "2d", "1/3", "2/3", 0.688], ["O", "6i", 0.1869, 0.8131, 0.2611]], "relaxed_in": "r²SCAN+rVV10", "starting_structure": "a guess, made by putting other elements into another crystal's structure, and relaxing or resizing it with learned potentials"}, "ground_state": {"method": "r²SCAN+rVV10", "program": "our DFT code", "energy_above_hull_meV_per_atom": 207, "magnetic_order": "ferromagnetic"}, "notes_on_the_results": {"notes": ["The remaining notes are on the crystal's structure and ground state.", "The crystal's relaxation moved far from the starting structure.", "Its Eu has a moment of about 6 μB, which marks it as trivalent, or nearly so. The real trivalent ion has no moment in its ground state, since its orbital moment, which is left out here, cancels its spin. r²SCAN+rVV10 also puts its one empty majority-spin 4f level at or just above the Fermi level, which closes any real gap or makes it far too narrow.", "r²SCAN puts europium's filled 4f states too high, which often closes a gap, and then makes its magnetic order unreliable. In that functional the crystal's electrons nearly fill whole bands, so the real one may well be a semiconductor.", "r²SCAN+rVV10 can choose the wrong magnetic order in a metal."]}, "run_times": {"this_property": ["Our DFT code, r²SCAN+rVV10 single point with Bader charges (11 atoms, 640 k-points, spin-polarised): 52 s on 16 vCPUs (Intel Xeon)."]}}